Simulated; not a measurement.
{"series": "Ions by the loss of Me from SiMeₙBr, in the gas", "what_changes": "the number of Me ligands, n", "about": "These values are gathered from the members' own records, and the series may have further members that aren't given here. A pair of members is compared in the methods that have both. The methods disagree on it if two put it in opposite orders, each by more than any stated margin, and it's otherwise too close to tell if one is within that margin. Signs are counted likewise. A percentage is null where the mean size is within the margin. Agreement between methods doesn't show that they're right.", "quantities": [{"quantity": "the threshold at 0 K of dissociative attachment, with the electron on what is lost, in eV", "methods_and_checks": ["A threshold is the least energy that an electron has to bring for the parts at rest, with no barrier or resonance calculated, and a negative one means that the step gives out energy. Single points in PySCF, in a triple-zeta basis with diffuse functions (quadruple zeta for CCSD(T)), on ωB97X-D3(BJ) structures, with a shared spin–orbit shift and, unless the value is vertical, zero-point energy. A member may never have been made. Each ion has the lowest form that any start reached. Other isomers weren't searched for, and may lie lower. Thresholds of attachment aren't checked against measurements."], "members": [{"member": "e⁻ + SiMeBr → SiBr + CH3⁻", "ωB97M-V": 3.11, "PBE0-D3(BJ)": 3.08, "r²SCAN-D4": 2.98, "B2GP-PLYP-D3(BJ)": 3.05, "CCSD(T)": 3.01}, {"member": "e⁻ + SiMe2Br → SiMeBr + CH3⁻", "ωB97M-V": 2.23, "PBE0-D3(BJ)": 2.6, "r²SCAN-D4": 2.63, "B2GP-PLYP-D3(BJ)": 2.45, "CCSD(T)": 2.3}, {"member": "e⁻ + SiMe3Br → SiMe2Br + CH3⁻", "ωB97M-V": 3.95, "PBE0-D3(BJ)": 3.85, "r²SCAN-D4": 3.73, "B2GP-PLYP-D3(BJ)": 3.88, "CCSD(T)": 3.87}], "agreement": {"margin": 0.05, "all methods": {"on_each_member's_sign": {"agree": 3, "disagree": 0}, "on_each_pair's_order": {"agree": 3, "disagree": 0}}, "PBE0-D3(BJ) against ωB97M-V": {"on_each_member's_sign": {"agree": 3, "disagree": 0}, "on_each_pair's_order": {"agree": 3, "disagree": 0}, "mean_difference": 0.08, "mean_absolute_difference_as_percent_of_the_mean_size": 5.4, "mean_absolute_difference_in_changes_between_members_as_percent_of_their_mean_size": 27.3}, "r²SCAN-D4 against ωB97M-V": {"on_each_member's_sign": {"agree": 3, "disagree": 0}, "on_each_pair's_order": {"agree": 3, "disagree": 0}, "mean_difference": 0.0167, "mean_absolute_difference_as_percent_of_the_mean_size": 8.1, "mean_absolute_difference_in_changes_between_members_as_percent_of_their_mean_size": 36.0}, "B2GP-PLYP-D3(BJ) against ωB97M-V": {"on_each_member's_sign": {"agree": 3, "disagree": 0}, "on_each_pair's_order": {"agree": 3, "disagree": 0}, "mean_difference": 0.03, "mean_absolute_difference_as_percent_of_the_mean_size": 3.8, "mean_absolute_difference_in_changes_between_members_as_percent_of_their_mean_size": 16.9}, "CCSD(T) against ωB97M-V": {"on_each_member's_sign": {"agree": 3, "disagree": 0}, "on_each_pair's_order": {"agree": 3, "disagree": 0}, "mean_difference": -0.0367, "mean_absolute_difference_as_percent_of_the_mean_size": 2.7, "mean_absolute_difference_in_changes_between_members_as_percent_of_their_mean_size": 9.9}}}, {"quantity": "the threshold at 0 K of dissociative ionisation, in eV", "methods_and_checks": ["A threshold is the least energy that an electron has to bring for the parts at rest, with no barrier or resonance calculated, and a negative one means that the step gives out energy. Single points in PySCF, in a triple-zeta basis with diffuse functions (quadruple zeta for CCSD(T)), on ωB97X-D3(BJ) structures, with a shared spin–orbit shift and, unless the value is vertical, zero-point energy. A member may never have been made. Each ion has the lowest form that any start reached. Other isomers weren't searched for, and may lie lower. The check that follows covers only the members that are marked as within it. On 16 measured thresholds of dissociative ionisation (of halomethanes, three hydrides and three carbonyls), ωB97M-V is off by a mean of 0.25 eV (2.1%), which passes the limit of 3% that was set beforehand, as do its trends."], "members": [{"member": "e⁻ + SiMeBr → SiBr⁺ + CH3 + 2 e⁻", "ωB97M-V": 10.27, "PBE0-D3(BJ)": 10.4, "r²SCAN-D4": 10.27, "B2GP-PLYP-D3(BJ)": 10.23, "CCSD(T)": 10.33}, {"member": "e⁻ + SiMe2Br → SiMeBr⁺ + CH3 + 2 e⁻", "ωB97M-V": 10.76, "PBE0-D3(BJ)": 10.83, "r²SCAN-D4": 10.69, "B2GP-PLYP-D3(BJ)": 10.75, "CCSD(T)": 10.88}, {"member": "e⁻ + SiMe3Br → SiMe2Br⁺ + CH3 + 2 e⁻", "ωB97M-V": 10.56, "PBE0-D3(BJ)": 10.5, "r²SCAN-D4": 10.37, "B2GP-PLYP-D3(BJ)": 10.48, "CCSD(T)": 10.64}], "agreement": {"margin": 0.05, "all methods": {"on_each_member's_sign": {"agree": 3, "disagree": 0}, "on_each_pair's_order": {"agree": 3, "disagree": 0}}, "PBE0-D3(BJ) against ωB97M-V": {"on_each_member's_sign": {"agree": 3, "disagree": 0}, "on_each_pair's_order": {"agree": 3, "disagree": 0}, "mean_difference": 0.0467, "mean_absolute_difference_as_percent_of_the_mean_size": 0.8, "mean_absolute_difference_in_changes_between_members_as_percent_of_their_mean_size": 38.8}, "r²SCAN-D4 against ωB97M-V": {"on_each_member's_sign": {"agree": 3, "disagree": 0}, "on_each_pair's_order": {"agree": 3, "disagree": 0}, "mean_difference": -0.0867, "mean_absolute_difference_as_percent_of_the_mean_size": 0.8, "mean_absolute_difference_in_changes_between_members_as_percent_of_their_mean_size": 38.8}, "B2GP-PLYP-D3(BJ) against ωB97M-V": {"on_each_member's_sign": {"agree": 3, "disagree": 0}, "on_each_pair's_order": {"agree": 3, "disagree": 0}, "mean_difference": -0.0433, "mean_absolute_difference_as_percent_of_the_mean_size": 0.4, "mean_absolute_difference_in_changes_between_members_as_percent_of_their_mean_size": 14.3}, "CCSD(T) against ωB97M-V": {"on_each_member's_sign": {"agree": 3, "disagree": 0}, "on_each_pair's_order": {"agree": 3, "disagree": 0}, "mean_difference": 0.0867, "mean_absolute_difference_as_percent_of_the_mean_size": 0.8, "mean_absolute_difference_in_changes_between_members_as_percent_of_their_mean_size": 12.2}}}, {"quantity": "the threshold at 0 K of dissociative attachment, with the electron on what remains, in eV", "methods_and_checks": ["A threshold is the least energy that an electron has to bring for the parts at rest, with no barrier or resonance calculated, and a negative one means that the step gives out energy. Single points in PySCF, in a triple-zeta basis with diffuse functions (quadruple zeta for CCSD(T)), on ωB97X-D3(BJ) structures, with a shared spin–orbit shift and, unless the value is vertical, zero-point energy. A member may never have been made. Each ion has the lowest form that any start reached. Other isomers weren't searched for, and may lie lower. Thresholds of attachment aren't checked against measurements."], "members": [{"member": "e⁻ + SiMeBr → SiBr⁻ + CH3", "ωB97M-V": 1.93, "PBE0-D3(BJ)": 1.59, "r²SCAN-D4": 1.37, "B2GP-PLYP-D3(BJ)": 1.71, "CCSD(T)": 1.71}, {"member": "e⁻ + SiMe2Br → SiMeBr⁻ + CH3", "ωB97M-V": 1.41, "PBE0-D3(BJ)": 1.45, "r²SCAN-D4": 1.33, "B2GP-PLYP-D3(BJ)": 1.43, "CCSD(T)": 1.36}, {"member": "e⁻ + SiMe3Br → SiMe2Br⁻ + CH3", "ωB97M-V": 2.27, "PBE0-D3(BJ)": 2.27, "r²SCAN-D4": 2.16, "B2GP-PLYP-D3(BJ)": 2.26, "CCSD(T)": 2.22}], "agreement": {"margin": 0.05, "all methods": {"on_each_member's_sign": {"agree": 3, "disagree": 0}, "on_each_pair's_order": {"agree": 2, "disagree": 0, "too_close_to_tell": 1}}, "PBE0-D3(BJ) against ωB97M-V": {"on_each_member's_sign": {"agree": 3, "disagree": 0}, "on_each_pair's_order": {"agree": 3, "disagree": 0}, "mean_difference": -0.1, "mean_absolute_difference_as_percent_of_the_mean_size": 6.8, "mean_absolute_difference_in_changes_between_members_as_percent_of_their_mean_size": 44.2}, "r²SCAN-D4 against ωB97M-V": {"on_each_member's_sign": {"agree": 3, "disagree": 0}, "on_each_pair's_order": {"agree": 2, "disagree": 0, "too_close_to_tell": 1}, "mean_difference": -0.25, "mean_absolute_difference_as_percent_of_the_mean_size": 13.4, "mean_absolute_difference_in_changes_between_members_as_percent_of_their_mean_size": 55.8}, "B2GP-PLYP-D3(BJ) against ωB97M-V": {"on_each_member's_sign": {"agree": 3, "disagree": 0}, "on_each_pair's_order": {"agree": 3, "disagree": 0}, "mean_difference": -0.07, "mean_absolute_difference_as_percent_of_the_mean_size": 4.5, "mean_absolute_difference_in_changes_between_members_as_percent_of_their_mean_size": 27.9}, "CCSD(T) against ωB97M-V": {"on_each_member's_sign": {"agree": 3, "disagree": 0}, "on_each_pair's_order": {"agree": 3, "disagree": 0}, "mean_difference": -0.107, "mean_absolute_difference_as_percent_of_the_mean_size": 5.7, "mean_absolute_difference_in_changes_between_members_as_percent_of_their_mean_size": 19.8}}}]}